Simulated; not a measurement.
{"formula": "Rb2CuCl4", "space_group": "Cmce", "property": "electronic permittivity and Born charges", "method": {"name": "HSE06 perturbation theory, with the ions held, on the structure from r²SCAN+rVV10, in its magnetic order", "program": "dft", "known_error": "In our tests of HSE06 on 15 magnetic insulators, beside four in which it gave no value or didn't finish, the electronic permittivity was typically 6% from the measured one, and no crystal's mean error was much over 10%, except in two compounds of Eu, whose values were 20 and 51% too high."}, "notes": ["The indices and the reflectance, at normal incidence, hold well below the gap and above the vibrations, and the polarisability is by Clausius and Mossotti's relation. A single permittivity is a mean over directions, and the single index and the reflectance follow from the mean electronic permittivity. The principal indices are listed lowest first, and the birefringence is their spread.", "Tensors have x along a and y in the plane of a and b, and a Born tensor is that of the atom at its site's listed position, with a row for each direction of the field. An element's sites are numbered in the structure's order.", "The structure's stability wasn't tested in HSE06.", "The remaining notes are on the crystal's structure and ground state.", "Without a U, the gap in r²SCAN+rVV10 of a compound with moments on an open d shell can be several times too narrow.", "r²SCAN+rVV10 can choose the wrong magnetic order, or give one to a crystal that really has none."], "caution": "Some of these results are doubtful; see the notes after them.", "structure": {"cell": {"a": 15.575, "b": 7.033, "c": 7.034}, "sites": [["Rb", "8d", 0.3603, 0, 0], ["Cu", "4a", 0, 0, 0], ["Cl", "8d", 0.1518, 0, 0], ["Cl", "8f", 0, 0.2285, 0.2285]], "relaxed_in": "r²SCAN+rVV10", "starting_structure": "a measured one from the Crystallography Open Database"}, "values": {"electronic_permittivity": 2.94, "refractive_index": 1.72, "principal_refractive_indices": [1.696, 1.726, 1.726], "birefringence": 0.03, "reflectance_below_the_gap": 0.069, "electronic_polarisability_Å3_per_formula_unit": 18.1, "electronic_permittivity_tensor": [[2.88, 0, 0], [0, 2.98, 0], [0, 0, 2.98]], "born_charges_e": [{"site": "Rb", "mean": 1.24, "tensor": [[1.26, 0, 0], [0, 1.23, -0.06], [0, 0.06, 1.23]]}, {"site": "Cu", "mean": 1.98, "tensor": [[1.86, 0, 0], [0, 2.04, 0.15], [0, 0.15, 2.04]]}, {"site": "Cl1", "mean": -1.11, "tensor": [[-1.64, 0, 0], [0, -0.85, 0.11], [0, 0.12, -0.85]]}, {"site": "Cl2", "mean": -1.12, "tensor": [[-0.55, 0, 0], [0, -1.4, -0.48], [0, -0.48, -1.4]]}]}, "ground_state": {"method": "r²SCAN+rVV10", "program": "dft", "energy_above_hull_meV_per_atom": 0, "magnetic_order": "ferromagnetic", "kind_of_order_is_decided_in_this_method": false}, "notes_on_the_results": {"notes": ["Where the gap without exact exchange is narrow or closed, as it is here, HSE06's electronic permittivity can be far off.", "The remaining notes are on the crystal's structure and ground state.", "The magnetic order is undecided, since the lowest states are too close to rank with confidence."]}, "run_times": {"this_property": ["HSE06 single point (14 atoms, 3×3×3 k-mesh, spin-polarised): 26 s on 16 vCPUs (AMD EPYC).", "HSE06 DFPT permittivity and Born charges with their ground state (14 atoms, 3×3×3 k-mesh, further k-points of its own for the field's response, spin-polarised): 6.4 min on 32 vCPUs (Intel Xeon).", "Together these used 3.5 vCPU-hours."]}}